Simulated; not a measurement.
{"formula": "Mg4Ag5", "space_group": "Immm", "property": "orbital make-up of the electronic states", "method": {"name": "r²SCAN, with Löwdin's projections of the states", "program": "our DFT code", "known_error": "In our tests on 61 crystals, our DFT code and VASP agreed within 0.05 eV on a centre and 1 point on a share nine times in ten, but another choice of orbitals often changes a share by 10 to 60% of itself, and typically moves a centre by 0.1 eV, or by 0.3 for an early metal's d and 0.7 for a metal's p."}, "notes": ["Our DFT code projects the states on free atoms' orbitals, made orthogonal by Löwdin's method, and our own script averages over energy, so counts and shares are approximate.", "A shell's centre is the mean energy of the middle 80% of its filled states, over all its element's atoms, and its marks are the means around their 10% and 90% points. Its count includes its share of the bonds, so a formally empty shell has one too.", "Energies are from the Fermi level, and states are counted down to −12 eV. A shell may have gaps between its marks, so its centre is a mean and needn't be a level. Weight in a distant band can pull a mark far out, and the centre too.", "Densities of states are of both spins, and are converged to about 5%, except beside narrow peaks and in dips. Those at the Fermi level are averaged over about 0.1 eV, so beside a steep edge they take in its tail."], "caution": "Some of these results are doubtful; see the notes after them.", "structure": {"cell": {"a": 3.401, "b": 9.604, "c": 9.991}, "sites": [["Mg", "8l", 0, 0.3351, 0.3418], ["Ag", "2a", 0, 0, 0], ["Ag", "4g", 0, 0.3392, 0], ["Ag", "4i", 0, 0, 0.3258]], "relaxed_in": "r²SCAN", "starting_structure": "a calculated one from the Alexandria database"}, "values": {"filled_shells": {"Ag 4d": {"electrons_per_atom": 9.9, "centre_eV": -5.15, "lower_mark_eV": -6.0, "upper_mark_eV": -4.2}}, "states_at_the_fermi_level_per_eV_per_atom": 0.28, "mean_states_per_eV_per_atom_in_ranges_from_the_fermi_level": {"−1.5 to 0 eV": 0.3, "−0.3 to 0 eV": 0.29, "0 to 0.3 eV": 0.28, "0 to 1.5 eV": 0.24}, "shares_at_the_fermi_level_percent": {"Ag 4d": 5, "the rest": 95}, "states_at_the_fermi_level_per_eV_per_atom_of_its_element": {"Ag 4d": 0.027}}, "ground_state": {"method": "r²SCAN", "program": "our DFT code", "energy_above_hull_meV_per_atom": 56, "magnetic_order": "none"}, "notes_on_the_results": {"notes": ["Within 1.5 eV of the Fermi level the density of states, per eV and atom and averaged over about 0.1 eV, is highest (0.32) at −0.80 eV. Within 1.5 eV of the Fermi level it is lowest (0.22) at +1.25 eV.", "The rest of the states lies in shells that aren't named, such as most elements' outer s, or in no orbital, as between the atoms. At the Fermi level it is so large that the named shells are a poor description. Most metals' empty p shells aren't projected on, so their neighbours' counts and shares take in part of that weight."]}, "run_times": {"this_property": ["Our DFT code, r²SCAN single point with density of states (9 atoms, 11×11×11 k-mesh, 20×20×20 k-mesh for the density of states): 71 s on 16 vCPUs (Intel Xeon)."]}}